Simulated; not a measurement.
{"formula": "Mn2Pt8Zn", "space_group": "C2/m", "property": "electric field gradients and quadrupole couplings", "method": {"name": "r²SCAN", "program": "dft", "known_error": "These runs use the DFT code's usual PAW data, as the ground state did."}, "notes": ["The gradients are for atoms at rest. Vzz is the tensor's principal value of largest size. A coupling is the size of eQVzz/h, for the isotope's tabulated quadrupole moment Q (Stone, IAEA, INDC(NDS)-0833, 2021). A site's number counts its element's sites in the structure's order.", "Spin–orbit coupling is left out, which can move the gradients at and beside Pt. In our tests it moved some heavy elements' by next to nothing, and Bi's in Bi₂Se₃ by over half.", "The gradients are those of the magnetic state, whose order, uneven filling of the orbitals or slight distortion can give a site a gradient or an asymmetry that the structure's symmetry forbids. Where it makes a site's atoms differ, the largest is given. An NQR line leaves out the hyperfine field of that order, which would split it.", "The remaining notes are on the crystal's structure and ground state.", "r²SCAN can give a metal moments that are too large, or that the real one lacks, and can choose the wrong order."], "caution": "Some of these results are doubtful; see the notes after them.", "structure": {"cell": {"a": 14.023, "b": 3.931, "c": 6.201, "beta": 105.83}, "sites": [["Mn", "4i", 0.2739, 0, 0.3559], ["Pt", "4i", 0.0955, 0, 0.4531], ["Pt", "4i", 0.18, 0, 0.9158], ["Pt", "4i", 0.3606, 0, 0.8091], ["Pt", "4i", 0.4539, 0, 0.2743], ["Zn", "2a", 0, 0, 0]], "relaxed_in": "r²SCAN", "starting_structure": "a calculated one from the Alexandria database"}, "values": {"sites": {"Mn": {"Vzz_1e21_V_per_m2": -1.84, "asymmetry": 0.03, "isotope": "55Mn", "quadrupole_coupling_size_MHz": 14.7, "highest_NQR_line_MHz": 4.41}, "Pt1": {"Vzz_1e21_V_per_m2": 4.17, "asymmetry": 0.28, "Vzz_axis": "at 29° to its shortest bond (to Mn)"}, "Pt2": {"Vzz_1e21_V_per_m2": 4.33, "asymmetry": 0.08, "Vzz_axis": "at 44° to its shortest bond (to Mn)"}, "Pt3": {"Vzz_1e21_V_per_m2": -6.1, "asymmetry": 0.22, "Vzz_axis": "at 46° to its shortest bond (to Pt)"}, "Pt4": {"Vzz_1e21_V_per_m2": -4.66, "asymmetry": 0.34, "Vzz_axis": "at 28° to its shortest bond (to Mn)"}, "Zn": {"Vzz_1e21_V_per_m2": -1.04, "asymmetry": 0.87, "isotope": "67Zn", "quadrupole_coupling_size_MHz": 3.08, "highest_NQR_line_MHz": 0.833}}}, "ground_state": {"method": "r²SCAN", "program": "dft", "energy_above_hull_meV_per_atom": 73, "magnetic_order": "antiferromagnetic"}, "notes_on_the_results": {"notes": ["By Löwdin's projections in the DFT code, Pt2's d orbitals hold 9.05 electrons, and dxy + dx²−y² − (dxz + dyz)/2 − dz² is −0.05, with z along the axis of Vzz; Pt3's d orbitals hold 9.09 electrons, and dxy + dx²−y² − (dxz + dyz)/2 − dz² is +0.08, with z along the axis of Vzz; Pt4's d orbitals hold 9.08 electrons, and dxy + dx²−y² − (dxz + dyz)/2 − dz² is +0.03, with z along the axis of Vzz. These counts move charge from anions to cations, so they compare only between sites with like neighbours, and to about 0.03 electron. A positive imbalance makes Vzz more positive, but uneven p orbitals, which aren't counted, often outweigh it.", "The gradient at Pt1, Pt2, Pt3 and Pt4 is what is left of large parts that cancel.", "At Mn and Zn, a coarser mesh of k-points may change the gradient by up to a quarter, or by 0.04 × 10²¹ V/m² where it is small.", "We haven't compared a gradient at Pt1, Pt2, Pt3 and Pt4 with measurement, so the known error doesn't cover it.", "Where the asymmetry is near 1, Vzz's sign and axis say little."]}, "run_times": {"this_property": ["r²SCAN single point with electric field gradients (11 atoms, 1,250 k-points, spin-polarised): 3.1 min on 16 vCPUs (Intel Xeon).", "r²SCAN single point with electric field gradients on a coarser k-mesh as a check (11 atoms, 600 k-points, spin-polarised): 88 s on 16 vCPUs (Intel Xeon).", "r²SCAN single point (11 atoms, 600 k-points, spin-polarised): 3.4 min on 16 vCPUs (Intel Xeon).", "Together these used 2.1 vCPU-hours."]}}